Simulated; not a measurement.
{"formula": "SrY6OsBr12", "space_group": "R-3", "property": "Mössbauer parameters", "of": {"nucleus": "189Os"}, "method": {"name": "r²SCAN+rVV10", "program": "dft", "known_error": "These runs use the DFT code's usual PAW data, as the ground state did."}, "notes": ["The parameters are for atoms at rest. Velocities are for the γ ray of 36.2 keV. The coupling is eQVzz, for the ground level's tabulated quadrupole moment Q of +860 mb (Stone, IAEA, INDC(NDS)-0833, 2021).", "The hyperfine field rests on the calculated magnetic order, leaves out its orbital and dipolar parts, which can be as large, and isn't given as a value. It has hardly been tested at this nucleus, and may be several times off.", "The isomer shift is against a source of ¹⁸⁹Ir, from the density at the nucleus by a straight line that is fitted to the measured shifts of 5 sites. So few sites, none of them in an alloy, make the known error itself unsure, and three of them are complex ions, which we calculated in salts of our own choice. We haven't compared this nucleus's calculated couplings with measured ones.", "Spin–orbit coupling is left out, which can move the gradients at and beside Os. In our tests it moved some heavy elements' by next to nothing, and Bi's in Bi₂Se₃ by over half.", "The gradients are those of the magnetic state, whose order, uneven filling of the orbitals or slight distortion can give a site a gradient or an asymmetry that the structure's symmetry forbids.", "The remaining notes are on the crystal's structure and ground state.", "Without a U, r²SCAN+rVV10 can turn an insulating oxide or halide with moments into a metal.", "r²SCAN+rVV10 can give a metal moments that are too large, or that the real one lacks, and can choose the wrong order."], "values": {"sites": {"Os": {"isomer_shift_mm_per_s": -3.14, "quadrupole_coupling_mm_per_s": 16.47, "Vzz_1e21_V_per_m2": 23.1, "asymmetry": 0, "Vzz_axis": "along c", "contact_hyperfine_field_T": null}}}, "structure": {"cell": {"a": 14.527, "c": 10.46}, "sites": [["Sr", "3a", 0, 0, 0], ["Y", "18f", 0.0439, 0.1685, 0.3552], ["Os", "3b", 0, 0, 0.5], ["Br", "18f", 0.0166, 0.5836, 0.1599], ["Br", "18f", 0.0488, 0.1819, 0.8199]], "relaxed_in": "r²SCAN+rVV10", "starting_structure": "a guess, made by putting other elements into a known structure and scaling its cell"}, "ground_state": {"method": "r²SCAN+rVV10", "program": "dft", "energy_above_hull_meV_per_atom": 1, "magnetic_order": "ferromagnetic", "kind_of_order_is_decided_in_this_method": false}, "notes_on_the_results": {"notes": ["At Os the calculation gives a contact hyperfine field of −55.3 T, counted as positive along the crystal's net spin moment.", "By Löwdin's projections in the DFT code, Os's d orbitals hold 7.15 electrons, and dxy + dx²−y² − (dxz + dyz)/2 − dz² is −0.01, with z along the axis of Vzz. These counts move charge from anions to cations, so they compare only between sites with like neighbours, and to about 0.03 electron. A positive imbalance makes Vzz more positive, but uneven p orbitals, which aren't counted, often outweigh it.", "The remaining notes are on the crystal's structure and ground state.", "The ground state's Fermi level lies about 0.3 eV below a gap of about 0.5 eV, with 2 holes between them for every 20 atoms.", "Spin–orbit coupling takes the ground state's density of states at the Fermi level from 0.22 to 0.14 per eV per atom."]}, "run_times": {"this_property": ["r²SCAN+rVV10 single point with electric field gradients (20 atoms, 7×7×7 k-mesh, spin-polarised): 2.2 min on 16 vCPUs (Intel Xeon).", "r²SCAN+rVV10 single point with electric field gradients on a coarser k-mesh as a check (20 atoms, 162 k-points, spin-polarised): 64 s on 16 vCPUs (Intel Xeon).", "r²SCAN+rVV10 single point (20 atoms, 162 k-points, spin-polarised): 2.0 min on 16 vCPUs (Intel Xeon).", "Together these used 84 vCPU-minutes."]}}